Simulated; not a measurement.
{"formula": "MnRuP", "space_group": "P-62m", "property": "orbital make-up of the electronic states", "method": {"name": "r²SCAN, with Löwdin's projections of the states", "program": "our DFT code", "known_error": "In our tests on 61 crystals, our DFT code and VASP agreed within 0.05 eV on a centre and 1 point on a share nine times in ten, but another choice of orbitals often changes a share by 10 to 60% of itself, and typically moves a centre by 0.1 eV, or by 0.3 for an early metal's d and 0.7 for a metal's p."}, "notes": ["Our DFT code projects the states on free atoms' orbitals, made orthogonal by Löwdin's method, and our own script averages over energy, so counts and shares are approximate.", "A shell's centre is the mean energy of the middle 80% of its filled states, over all its element's atoms, and its marks are the means around their 10% and 90% points. Its count includes its share of the bonds, so a formally empty shell has one too.", "Energies are from the Fermi level, and states are counted down to −12 eV, or −17 for P 3p. A shell may have gaps between its marks, so its centre is a mean and needn't be a level. Weight in a distant band can pull a mark far out, and the centre too.", "Densities of states are of both spins, and are converged to about 5%, except beside narrow peaks and in dips. Those at the Fermi level are averaged over about 0.1 eV, so beside a steep edge they take in its tail.", "The rest of the states lies in shells that aren't named, such as most elements' outer s, or in no orbital, as between the atoms. Most metals' empty p shells aren't projected on, so their neighbours' counts and shares take in part of that weight.", "The remaining notes are on the crystal's structure and ground state.", "r²SCAN can give a metal moments that are too large, or that the real one lacks, and can choose the wrong order.", "r²SCAN's large moments on Mn made several metals' volumes over 5% too large in our tests."], "caution": "The crystal's structure or ground state is in some doubt; see the notes after the results.", "values": {"filled_shells": {"Mn 3d": {"electrons_per_atom": 5.5, "centre_eV": -3.26, "lower_mark_eV": -5.3, "upper_mark_eV": -1.4}, "Ru 4d": {"electrons_per_atom": 7.4, "centre_eV": -3.03, "lower_mark_eV": -6.2, "upper_mark_eV": -0.8}, "P 3p": {"electrons_per_atom": 3.7, "centre_eV": -5.43, "lower_mark_eV": -7.3, "upper_mark_eV": -1.9}}, "states_at_the_fermi_level_per_eV_per_atom": 0.27, "mean_states_per_eV_per_atom_in_ranges_from_the_fermi_level": {"−1.5 to 0 eV": 0.59, "−0.3 to 0 eV": 0.29, "0 to 0.3 eV": 0.27, "0 to 1.5 eV": 0.52}, "shares_at_the_fermi_level_percent": {"Ru 4d": 41, "Mn 3d": 38, "P 3p": 10, "the rest": 11}, "states_at_the_fermi_level_per_eV_per_atom_of_its_element": {"Mn 3d": 0.31, "Ru 4d": 0.33, "P 3p": 0.083}}, "structure": {"cell": {"a": 6.293, "c": 3.506}, "sites": [["Mn", "3f", 0.4029, 0, 0], ["Ru", "3g", 0.7416, 0, 0.5], ["P", "1a", 0, 0, 0], ["P", "2d", "1/3", "2/3", 0.5]], "relaxed_in": "r²SCAN", "starting_structure": "a calculated one from the Open Quantum Materials Database"}, "ground_state": {"method": "r²SCAN", "program": "our DFT code", "energy_above_hull_meV_per_atom": 14, "magnetic_order": "ferromagnetic"}, "notes_on_the_results": {"notes": ["Within 1.5 eV of the Fermi level the density of states, per eV and atom and averaged over about 0.1 eV, is highest (0.98) at −1.10 eV. Within 1.5 eV of the Fermi level it is lowest (0.26) at +0.20 eV.", "The remaining notes are on the crystal's structure and ground state.", "The crystal lies 14 meV per atom above another structure of this formula, one built by analogy with a form of MnFeP, in space group Pnma."]}, "run_times": {"this_property": ["Our DFT code, r²SCAN single point with density of states (9 atoms, 490 k-points, 2,736-point k-mesh for the density of states, spin-polarised): 35 s on 16 vCPUs (AMD EPYC)."]}}